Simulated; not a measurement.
{"formula": "C19H12ClF3O3", "space_group": "P-1", "property": "orbital make-up of the electronic states", "method": {"name": "r²SCAN+rVV10, with Löwdin's projections of the states", "program": "our DFT code", "known_error": "In our tests on 61 crystals, our DFT code and VASP agreed within 0.05 eV on a centre and 1 point on a share nine times in ten, but another choice of orbitals often changes a share by 10 to 60% of itself, and typically moves a centre by 0.1 eV, or by 0.3 for an early metal's d and 0.7 for a metal's p."}, "notes": ["Our DFT code projects the states on free atoms' orbitals, made orthogonal by Löwdin's method, and our own script averages over energy, so counts and shares are approximate.", "A shell's centre is the mean energy of the middle 80% of its filled states, over all its element's atoms, and its marks are the means around their 10% and 90% points. Its count includes its share of the bonds, so a formally empty shell has one too.", "Energies are from the valence-band top, and states are counted down to −12 eV. A shell may have gaps between its marks, so its centre is a mean and needn't be a level. Weight in a distant band can pull a mark far out, and the centre too.", "The shares of the highest filled and the lowest empty state are means over any states that are degenerate with them. Those within 0.3 eV can differ, since a flatter band nearby can outweigh that state.", "The rest of the states lies in shells that aren't named, such as most elements' outer s, or in no orbital, as between the atoms.", "The remaining notes are on the crystal's structure and ground state.", "In a crystal of molecules, the gap in r²SCAN+rVV10 was typically 35 to 45% narrower than by G₀W₀ in our tests."], "caution": "Some of these results are doubtful; see the notes after them.", "values": {"filled_shells": {"C 2p": {"electrons_per_atom": 2.6, "centre_eV": -5.17, "lower_mark_eV": -9.8, "upper_mark_eV": -1.3}, "H 1s": {"electrons_per_atom": 0.6, "centre_eV": -6.36, "lower_mark_eV": -9.8, "upper_mark_eV": -3.3}, "O 2p": {"electrons_per_atom": 4.5, "centre_eV": -4.51, "lower_mark_eV": -8.8, "upper_mark_eV": -0.9}, "Cl 3p": {"electrons_per_atom": 5.1, "centre_eV": -3.3, "lower_mark_eV": -6.6, "upper_mark_eV": -1.7}, "F 2p": {"electrons_per_atom": 5.1, "centre_eV": -6.49, "lower_mark_eV": -10.0, "upper_mark_eV": -4.7}}, "shares_within_0.3_eV_of_the_valence_band_top_percent": {"C 2p": 70, "O 2p": 19, "Cl 3p": 9, "H 1s": 1, "the rest": 1}, "shares_within_0.3_eV_of_the_conduction_band_bottom_percent": {"C 2p": 77, "O 2p": 19, "F 2p": 1, "the rest": 3}, "shares_of_the_highest_filled_state_percent": {"C 2p": 74, "O 2p": 19, "Cl 3p": 5, "H 1s": 1, "the rest": 1}, "shares_of_the_lowest_empty_state_percent": {"C 2p": 75, "O 2p": 21, "F 2p": 1, "the rest": 3}}, "structure": {"cell": {"a": 7.941, "b": 9.191, "c": 12.078, "alpha": 89.63, "beta": 112.01, "gamma": 105.02}, "sites": [["C", "2i", 0.0918, 0.2152, 0.233], ["C", "2i", 0.1187, 0.1995, 0.1428], ["C", "2i", 0.1488, 0.6425, 0.3421], ["C", "2i", 0.1518, 0.1779, 0.0346], ["C", "2i", 0.1751, 0.6382, 0.2353], ["C", "2i", 0.1795, 0.7865, 0.5268], ["C", "2i", 0.2009, 0.7804, 0.4093], ["C", "2i", 0.2381, 0.2069, 0.8313], ["C", "2i", 0.2514, 0.3346, 0.8991], ["C", "2i", 0.2549, 0.7713, 0.1951], ["C", "2i", 0.2671, 0.6298, 0.0239], ["C", "2i", 0.2792, 0.9145, 0.3703], ["C", "2i", 0.2762, 0.2214, 0.7281], ["C", "2i", 0.2916, 0.7711, 0.0829], ["C", "2i", 0.3046, 0.4814, 0.8635], ["C", "2i", 0.3058, 0.9093, 0.2637], ["C", "2i", 0.3162, 0.6217, 0.9265], ["C", "2i", 0.3296, 0.3648, 0.6935], ["C", "2i", 0.3456, 0.4929, 0.7601], ["H", "2i", 0.0206, 0.1148, 0.9617], ["H", "2i", 0.0688, 0.2284, 0.3134], ["H", "2i", 0.0881, 0.539, 0.3731], ["H", "2i", 0.132, 0.5294, 0.1842], ["H", "2i", 0.1992, 0.0948, 0.8584], ["H", "2i", 0.2196, 0.527, 0.0588], ["H", "2i", 0.2573, 0.115, 0.0505], ["H", "2i", 0.2651, 0.122, 0.6755], ["H", "2i", 0.3192, 0.0221, 0.423], ["H", "2i", 0.3683, 1.0118, 0.2326], ["H", "2i", 0.3796, 0.8335, 0.9364], ["H", "2i", 0.3882, 0.6039, 0.7325], ["O", "2i", 0.2164, 0.3249, 0.0003], ["O", "2i", 0.3481, 0.8955, 0.0454], ["O", "2i", 0.3799, 0.748, 0.8833], ["Cl", "2i", 0.3769, 0.3833, 0.5641], ["F", "2i", 0.0831, 0.653, 0.5475], ["F", "2i", 0.0884, 0.8891, 0.5351], ["F", "2i", 0.3491, 0.8274, 0.62]], "relaxed_in": "r²SCAN+rVV10", "starting_structure": "a measured one from the Crystallography Open Database"}, "ground_state": {"method": "r²SCAN+rVV10", "program": "our DFT code", "energy_above_hull_meV_per_atom": 324, "magnetic_order": "none"}, "notes_on_the_results": {"notes": ["What a shell has below the lowest energy that is counted, as in the 2s bands of N, O and F, is left out, so its count can be short. That limit may run through a band here, so the marks and centres of F 2p may depend on it.", "The remaining notes are on the crystal's structure and ground state.", "Its volume ends 8% smaller than in the measured structure from which it began. The calculation leaves out thermal and zero-point expansion."]}, "run_times": {"this_property": ["Our DFT code, r²SCAN+rVV10 single point with density of states (76 atoms, 36 k-points, 280-point k-mesh for the density of states): 6.6 min on 16 vCPUs (Intel Xeon)."]}}